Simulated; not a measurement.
{"formula": "BaAl3", "space_group": "Pmma", "property": "electric field gradients and quadrupole couplings", "method": {"name": "r²SCAN", "program": "dft", "known_error": "In our tests on 74 crystals, 83 quadrupole couplings of various elements lay typically 10% from the measured ones, and within 25% four times in five, though small ones can be far off."}, "notes": ["The gradients are for atoms at rest. Vzz is the tensor's principal value of largest size. A coupling is the size of eQVzz/h, for the isotope's tabulated quadrupole moment Q (Stone, IAEA, INDC(NDS)-0833, 2021). A site's number counts its element's sites in the structure's order."], "caution": "Some of these results are doubtful; see the notes after them.", "structure": {"cell": {"a": 5.752, "b": 4.385, "c": 8.119}, "sites": [["Ba", "2e", 0.25, 0, 0.3353], ["Al", "2b", 0, 0.5, 0], ["Al", "2e", 0.25, 0, 0.9113], ["Al", "2f", 0.25, 0.5, 0.7116]], "relaxed_in": "r²SCAN", "starting_structure": "a calculated one from the Alexandria database"}, "values": {"sites": {"Ba": {"Vzz_1e21_V_per_m2": 2.59, "asymmetry": 0.41, "isotope": "137Ba", "quadrupole_coupling_size_MHz": 14.8, "highest_NQR_line_MHz": 7.6}, "Al1": {"Vzz_1e21_V_per_m2": -1.29, "asymmetry": 0.15, "Vzz_axis": "towards a neighbouring Al", "isotope": "27Al", "quadrupole_coupling_size_MHz": 4.58, "highest_NQR_line_MHz": 1.37}, "Al2": {"Vzz_1e21_V_per_m2": 1.57, "asymmetry": 0.21, "Vzz_axis": "along a", "isotope": "27Al", "quadrupole_coupling_size_MHz": 5.58, "highest_NQR_line_MHz": 1.66}, "Al3": {"Vzz_1e21_V_per_m2": -0.4, "asymmetry": 0.77, "Vzz_axis": "along c", "isotope": "27Al", "quadrupole_coupling_size_MHz": 1.42, "highest_NQR_line_MHz": 0.39}}}, "ground_state": {"method": "r²SCAN", "program": "dft", "energy_above_hull_meV_per_atom": 50, "magnetic_order": "none"}, "notes_on_the_results": {"notes": ["By Löwdin's projections, Al1's p orbital along the axis of Vzz holds 0.75 electrons, and the two across it 0.70 each on average; Al2's p orbital along the axis of Vzz holds 0.65 electrons, and the two across it 0.74 each on average; Al3's p orbital along the axis of Vzz holds 0.74 electrons, and the two across it 0.68 each on average. These counts move charge from anions to cations, so they compare only between sites with like neighbours, and to about 0.03 electron. In our tests an imbalance of under 0.2 electron followed the gradient poorly.", "At Ba, a coarser mesh of k-points may change the gradient by up to a quarter, or by 0.04 × 10²¹ V/m² where it is small."]}, "run_times": {"this_property": ["r²SCAN single point with electric field gradients, 2 runs (8 atoms): 8 s (924 k-points) and 16 s (1,820 k-points) on 16 vCPUs (Intel Xeon).", "r²SCAN single point (8 atoms, 450 k-points): 26 s on 4 vCPUs (Intel Xeon).", "Together these used 8.1 vCPU-minutes."]}}